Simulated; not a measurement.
{"fragment": "BF3", "formula": "BF3", "face": "Mo(111)", "about": "Part of a network of reactions for the thermal atomic layer deposition of Mo on itself. The slab was cut from the crystal at rev-vdW-DF2's lattice (a = 3.149 Å), and is 9.7 Å thick, with its lowest 50% of atoms held. In rev-vdW-DF2 its surface energy is 8% above that of the lowest face that was tried, (110). In rev-vdW-DF2's tests of this slab with Cl, CO and an adatom, a finer k-mesh than the energies' moved an energy of adsorption by up to 0.03 eV (1.5%), a wider cell (where the site was the same) by 0.010 eV (0.6%), and more held layers by 0.06 eV (3.7%), where the percentages are of those energies' mean size.", "method": "Plane-wave PAW DFT. rev-vdW-DF2 made the structures and vibrations, from starts that learned potentials proposed, and r²SCAN+rVV10, optB88-vdW and RPBE are single points on those structures. optB88-vdW is close kin to rev-vdW-DF2, so their agreement shows little, and RPBE has no dispersion, so it binds large fragments too weakly. A star marks what is adsorbed. Each fragment is alone in its cell on a clean face, where a film that grows is crowded and rough. Energies are electronic, with no zero-point energy unless they say so. The slab is Mo84, with its lowest 42 atoms held, in a cell of 1.20 nm² by 25 Å, with a dipole correction. Its k-mesh is 2×2 shifted for structures and 3×3 shifted for energies, which are extrapolated from a Gaussian smearing of 0.2 eV. Each energy had a search for lower electronic states. rev-vdW-DF2's also tested for a magnet, and the other methods have spin only where it found one. Free molecules and solids were relaxed in rev-vdW-DF2 too, in cells and meshes of their own, and each method has one cutoff for them and the slab. Atoms count as bonded within 1.22 times the sum of their covalent radii plus 0.1 Å, and hollows of different stacking aren't told apart. Wavenumbers are with the slab held still, so by the reduced mass the stretch of a bond to one of its atoms is too low, by up to about half where that atom is much the lighter.", "search": "The learned potential PET-MAD relaxed 112 starts, which were made by docking it at random sites. It then tried 64 changes to the lowest. Another learned potential relaxed 144 more starts. DFT relaxed 2 of the proposed structures.", "known_errors": ["Against 9 binding energies of H, O and small molecules on Ru, Rh and Ir, derived from measurements, the mean absolute error was 0.33 eV (29% of the mean size) in rev-vdW-DF2, 0.49 (43%) in r²SCAN+rVV10, 0.33 (29%) in optB88-vdW and 0.29 (25%) in RPBE. In rev-vdW-DF2, all of them were too strong. RPBE's error is mostly that of NH₃ and two alkanes, which it binds too weakly or not at all. In rev-vdW-DF2, 7 differences between them of over 0.2 eV (0.61 on average) were 25% off, and 100% had the right sign. So rev-vdW-DF2 missed our pass mark (0.2 eV and 25%, with differences under 50% off and 85% right in sign). Trends between faces are barely tested. No measured case had a halogen, a precursor or a large ligand, or was on Mo or a compound.", "A random 75 early fragments were searched again, about three times as hard and from another seed. In rev-vdW-DF2 that found a state over 0.1 eV lower (3% of a mean formation energy) in 6 of them, by at most 0.8 eV. The larger ones among them had had about 50 to 65 starts on PET-MAD, where later ones have 112."], "adsorption_energy_eV": {"reaction": "BF3(g) → BF3*", "rev-vdW-DF2": -1.17, "r²SCAN+rVV10": -1.47, "optB88-vdW": -1.23, "RPBE": -0.52, "range": "0.95 eV, 87% of their mean size (0.30 eV without RPBE)", "signs": "agree"}, "formation_energy_eV": {"reaction": "3 HF(g) + BH3(g) → BF3* + 3 H2(g)", "rev-vdW-DF2": -5.32, "r²SCAN+rVV10": -5.76, "optB88-vdW": -5.46, "RPBE": -4.32, "range": "1.44 eV, 28% of their mean size (0.44 eV without RPBE)", "signs": "agree"}, "desorption": {"about": "Whole, by detailed balance with an ideal gas, assuming that every collision sticks with no barrier, on 15 sites a nm². It may react sooner. The adsorbate's atoms vibrate harmonically on a rigid slab, with imaginary modes and those under 50 cm⁻¹ raised to that, which understates the entropy of what is loosely bound.", "°C": [200, 300, 400], "rev-vdW-DF2_zero_point_change_on_adsorbing_eV": -0.04, "free_energy_of_adsorption_at_10_Pa_eV": {"rev-vdW-DF2": [0.01, 0.25, 0.49], "r²SCAN+rVV10": [-0.29, -0.04, 0.2], "optB88-vdW": [-0.05, 0.19, 0.43], "RPBE": [0.65, 0.9, 1.14]}, "log10_rate_constant_per_s": {"rev-vdW-DF2": [4.1, 6.2, 7.6], "r²SCAN+rVV10": [0.9, 3.6, 5.4], "optB88-vdW": [3.5, 5.7, 7.2], "RPBE": [11.0, 11.9, 12.4], "range": [10.1, 8.3, 7.0], "range_without_RPBE": [3.2, 2.6, 2.2]}}, "in_rev-vdW-DF2": {"bonded": "F to 1 Mo (×3); B to 1 Mo", "bonds_to_the_slab_Å": {"F1–Mo(s)": [2.31], "B2–Mo(s)": [2.31], "F3–Mo(s)": [2.31], "F4–Mo(s)": [2.31]}, "own_bonds_Å": {"F1–B2": 1.46, "B2–F3": 1.46, "B2–F4": 1.46}, "bader_charge_e": -0.92, "bader_charges_e": {"F1": -0.83, "B2": 1.57, "F3": -0.83, "F4": -0.83}, "work_function_eV": {"clean": 4.27, "with_it": 4.6}, "d_band_centre_of_the_bonded_atoms_when_clean_eV": -0.12, "largest_move_of_a_slab_atom_Å": 0.1, "wavenumbers_cm-1": "89 90 98 197 198 240 379 379 560 797 818 818", "poses_and_their_eV_above_it_on_the_structures_mesh": [["F to 1 Mo (×3); B to 1 Mo", 0.0], ["F to 1 Mo (×3); B to 1 Mo", 0.4]], "structure_Å": "F1 0.00 0.00 2.06; B2 1.32 -0.25 1.51; F3 2.20 0.77 2.06; F4 1.77 -1.53 2.06; Mo(s) -1.16 0.23 0.08; Mo(s) 1.33 -0.25 -0.80; Mo(s) 2.98 1.67 0.08; Mo(s) 2.16 -2.65 0.08"}, "run_times": ["a search for a fragment's poses with the learned potential PET-MAD (88 atoms): 455 s on 16 vCPUs (AMD EPYC).", "relaxations with a learned potential, and not DFT (88 atoms): 16 s on one shared H100.", "rev-vdW-DF2 relaxation of a slab, 3 runs (84 to 88 atoms): 71 to 110 s each on 16 vCPUs (AMD EPYC, Intel Xeon).", "rev-vdW-DF2 single point on a slab, with a search for lower electronic states, 3 runs (84 to 88 atoms): 55 to 929 s each on 16 vCPUs (AMD EPYC, Intel Xeon).", "r²SCAN+rVV10 single point on a slab, with a search for lower electronic states, 2 runs (84 to 88 atoms): 183 to 792 s each on 16 vCPUs (AMD EPYC, Intel Xeon).", "optB88-vdW single point on a slab, with a search for lower electronic states, 2 runs (84 to 88 atoms): 81 to 100 s each on 16 vCPUs (Intel Xeon).", "RPBE single point on a slab, with a search for lower electronic states, 2 runs (84 to 88 atoms): 104 to 168 s each on 16 vCPUs (Intel Xeon).", "rev-vdW-DF2 force constants of an adsorbate by finite differences in the DFT code (88 atoms): 514 s on 16 vCPUs (Intel Xeon)."]}